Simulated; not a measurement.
{"formula": "Pb5O4(SO4)", "space_group": "P2_1/c", "property": "effective masses", "method": {"name": "r²SCAN without spin–orbit coupling or phonons, as the bare bands' conductivity masses, averaged over each edge's carriers at 300 K", "program": "The DFT code and BoltzTraP2 26.3.1", "known_error": "We have no test on bands as narrow as its holes', whose masses depend strongly on the functional, and whose real carriers often hop as small polarons, while in our tests the electrons' masses of 12 semiconductors were 8% off HSE06's."}, "notes": ["A carrier's mass is the harmonic mean over directions.", "The distance to the next band is the least at one k-point, among the states within 0.1 eV of the edge.", "Spin–orbit coupling on its heavy atoms can change the masses markedly.", "Coordinates of k are in the reciprocal axes of the conventional cell.", "The remaining notes are on the crystal's structure and ground state.", "The gap in r²SCAN is typically 20 to 30% too narrow, by our tests.", "With spin–orbit coupling a gap in r²SCAN is usually too narrow, so it needn't be nearer the real one than the gap without."], "caution": "Some of these results are doubtful; see the notes after them.", "values": {"electron_mass_mₑ": 0.75, "electron_masses_by_direction_mₑ": {"at 6° from a": 0.57, "at 6° from the normal to the ab plane": 0.87, "along b": 0.9}, "electron_density_of_states_mass_mₑ": 0.73, "effective_density_of_conduction_states_at_300_K_per_cm3": 1.6e+19, "conduction_bottom_at": "Γ", "distance_to_the_next_conduction_band_eV": 0.09, "hole_mass_mₑ": 3.1, "hole_masses_by_direction_mₑ": {"at 11° from c": 1.7, "along b": 3.8, "at 11° from the normal to the bc plane": 8.7}, "hole_density_of_states_mass_mₑ": 4.2, "effective_density_of_valence_states_at_300_K_per_cm3": 2.1e+20, "valence_top_at": "near k = (0.33, 0, −0.11)", "distance_to_the_next_valence_band_eV": 0.0}, "structure": {"cell": {"a": 7.324, "b": 11.988, "c": 11.62, "beta": 91.23}, "sites": [["Pb", "4e", 0.1039, 0.2382, 0.3824], ["Pb", "4e", 0.1226, 0.5901, 0.8925], ["Pb", "4e", 0.1363, 0.5856, 0.3804], ["Pb", "4e", 0.3764, 0.7484, 0.6184], ["Pb", "4e", 0.3772, 0.0618, 0.6156], ["S", "4e", 0.3579, 0.0988, 0.1527], ["O", "4e", 0.1331, 0.7325, 0.4929], ["O", "4e", 0.1319, 0.0841, 0.4902], ["O", "4e", 0.1422, 0.668, 0.2107], ["O", "4e", 0.2025, 0.1757, 0.1259], ["O", "4e", 0.3244, -0.0104, 0.0993], ["O", "4e", 0.3741, 0.0863, 0.2808], ["O", "4e", 0.3904, 0.5946, 0.005], ["O", "4e", 0.4709, 0.6514, 0.3887]], "relaxed_in": "r²SCAN", "starting_structure": "a measured one from the Crystallography Open Database"}, "ground_state": {"method": "r²SCAN", "program": "dft", "energy_above_hull_meV_per_atom": 0, "magnetic_order": "none"}, "notes_on_the_results": {"notes": ["HSE06 puts the valence top at zone-boundary point k = (0.5, 0, 0), so the holes' masses may differ from these.", "The remaining notes are on the crystal's structure and ground state.", "The ground state's band edges weren't searched for again with spin–orbit coupling, so its gap with that may be too wide."]}, "run_times": {"this_property": ["r²SCAN single point with band energies, 7 runs (56 atoms, 8 k-points): from 9 s (bands at 1 k-point) to 5.8 min (bands at 320 k-points) on 16 vCPUs, summing to 18 min.", "BoltzTraP2, band interpolation and Boltzmann transport (56 atoms, 12 bands, 443 irreducible k-points): 7 s on 4 vCPUs (AMD EPYC).", "Together these used 4.8 vCPU-hours."]}}